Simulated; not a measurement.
{"formula": "NiPt3", "space_group": "Pmmn", "property": "relaxed structure and formation energy", "method": {"name": "r²SCAN", "program": "dft", "known_error": "On magnetic metals in our tests, it missed measured formation enthalpies by 0.08 eV per atom and volumes by 2% on average. Its competing phases and elements may have used any of our builds. Put on one zero, their energies agreed within 0.13 meV per atom in nine of ten, but about one magnetic run in fifty ended in another state."}, "notes": ["A learned potential took the relaxation's first steps, and DFT finished it. No distortion of lower symmetry was looked for, except any that an order of spins or orbitals brings, so the crystal may be unstable against one.", "The values with spin–orbit coupling rest on a further run, with no atom moved and the spins started along c. All the others leave it out.", "The hull is built from a list of measured and predicted phases of these elements, in the same method. Most of those were relaxed by a learned potential and then loosely by DFT, which in a few left the potential's cell as it was.", "In our tests the cohesive energies of 22 transition metals missed by 0.4 eV per atom on average, and a compound carries its elements' errors in proportion.", "The states at the Fermi level are averaged over about 0.1 eV.", "A label such as Pt1 counts that element's sites, in the structure's order.", "The formation energy is relative to ferromagnetic fcc Ni and fcc Pt.", "r²SCAN can give a metal moments that are too large, or that the real one lacks, and can choose the wrong order."], "values": {"formation_energy_eV_per_atom": -0.008, "energy_above_hull_meV_per_atom": 93, "cohesive_energy_eV_per_atom": 5.43, "band_gap_eV": 0.0, "states_at_fermi_level_per_eV_per_atom": 1.15, "unenhanced_sommerfeld_coefficient_mJ_per_K2_per_mol_of_atoms": 2.71, "density_g_per_cm3": 18.55, "volume_Å3_per_atom": 14.41, "magnetic_order": "ferromagnetic", "kind_of_order_is_decided_in_this_method": true, "net_moment_μB_per_formula_unit": 1.82, "formation_energy_with_spin_orbit_eV_per_atom": -0.006, "band_gap_with_spin_orbit_eV": 0.0, "states_at_fermi_level_with_spin_orbit_per_eV_per_atom": 1.22, "dimensions_of_bonding": 3, "is_polar": false, "nearest_neighbours_Å": {"Pt–Pt": 2.65, "Ni–Pt": 2.68}, "neighbours": {"Ni": "12 Pt at 2.68 to 2.79 Å [anticuboctahedron]", "Pt1": "4 Ni (2 at 2.69 and 2 at 2.75 Å) and 8 Pt (2 at 2.69, 2 at 2.72 and 4 at 2.77 Å) [anticuboctahedron]", "Pt2": "8 Pt at 2.65 to 2.77 Å and 4 Ni (1 at 2.68, 1 at 2.69 and 2 at 2.79 Å) [anticuboctahedron]"}, "shortest_distances_of_other_pairs_Å": {"Ni–Ni": 3.85}, "lowest_mixture_of_other_formulas": [{"formula": "Ni2Pt7", "space_group": "P-31m", "share_of_atoms": 0.75, "formation_energy_eV_per_atom": -0.093, "structure_is_from": "Alexandria"}, {"formula": "NiPt2", "space_group": "I4/mmm", "share_of_atoms": 0.25, "formation_energy_eV_per_atom": -0.125, "structure_is_from": "Alexandria"}], "energy_above_that_mixture_meV_per_atom": 93}, "structure": {"origin_choice": 2, "cell": {"a": 4.582, "b": 5.382, "c": 4.675}, "sites": [["Ni", "2a", 0.25, 0.25, 0.1643], ["Pt", "2b", 0.25, 0.75, 0.1609], ["Pt", "4e", 0.25, 0.0043, 0.6646]], "relaxed_in": "r²SCAN", "before_relaxation": {"source": "a calculated one from the Alexandria database", "space_group": "Pmmn", "origin_choice": 2, "cell": {"a": 4.551, "b": 5.479, "c": 4.728}, "sites": [["Ni", "2a", 0.25, 0.25, 0.1692], ["Pt", "2b", 0.25, 0.75, 0.1605], ["Pt", "4e", 0.25, 0.0022, 0.6679]]}}, "notes_on_the_results": {"notes": ["Another structure of this formula, one built by analogy with a form of CoPt₃, in space group R-3m, lies 89 meV per atom below the crystal. That structure has a formation energy of −0.098 eV per atom and 14.4 Å³ per atom, and is listed with 4 atoms in its primitive cell. On its own mesh of k-points, that structure's gap is zero in r²SCAN."]}, "run_times": {"relaxation_and_ground_state": ["The learned potential PET-OMat, first guess at the structure, which DFT may not use (8 atoms): 11 s on 4 vCPUs (AMD EPYC).", "r²SCAN single point, 7 runs (8 atoms): from 12 s (360 k-points, light settings) to 39 s (360 k-points, spin-polarised, light settings) on 4 vCPUs (AMD EPYC), summing to 2.9 min.", "r²SCAN single point, 11 runs (spin-polarised): from 15 s (16 atoms, 180 k-points, light settings) to 60 s (32 atoms, 112 k-points, light settings) on 16 vCPUs (AMD EPYC), summing to 5.2 min.", "r²SCAN relaxation, 2 runs (spin-polarised): 12 s (8 atoms, 336 k-points, 6 steps) and 50 s (16 atoms, 168 k-points, 7 steps) on 16 vCPUs (AMD EPYC).", "r²SCAN single point with band energies (8 atoms, 784 k-points, bands at 330 k-points, spin-polarised): 31 s on 16 vCPUs (AMD EPYC).", "r²SCAN single point with density of states (8 atoms, 192 k-points, 1,536-point k-mesh for the density of states, spin-polarised): 17 s on 16 vCPUs (AMD EPYC).", "r²SCAN+SOC single point with density of states (8 atoms, 192 k-points, 1,536-point k-mesh for the density of states): 41 s on 16 vCPUs (AMD EPYC).", "Together these used 2.3 vCPU-hours."]}}